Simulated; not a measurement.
{"formula": "Mg3IrSn3", "space_group": "P6_3/mmc", "property": "Mössbauer parameters", "of": {"nucleus": "193Ir"}, "method": {"name": "r²SCAN", "program": "dft", "known_error": "These runs use's own PAW data, which differ from the ground state's."}, "notes": ["Spin–orbit coupling is left out, which can move the gradients at and beside Ir and Sn. In our tests it moved some heavy elements' by next to nothing, and Bi's in Bi₂Se₃ by over half.", "The remaining notes are on the crystal's structure and ground state.", "r²SCAN puts grey tin, the reference for Sn, about 0.1 eV per atom too far below white tin, the metal (against the real difference in Mehl et al., arXiv:2010.07168). So a metal's formation energy can be about 0.1 eV too high for each Sn atom, as our fit to measured intermetallics also finds, with a wide scatter. That changes its energy above the hull only where elemental Sn is a competing phase."], "values": {"sites": {"Ir": {"isomer_shift_mm_per_s": 0.03, "quadrupole_splitting_mm_per_s": -0.85, "Vzz_1e21_V_per_m2": -5.51, "asymmetry": 0, "Vzz_axis": "along c"}}}, "structure": {"cell": {"a": 8.781, "c": 4.471}, "sites": [["Mg", "6h", 0.5579, 0.1158, 0.25], ["Ir", "2c", "1/3", "2/3", 0.25], ["Sn", "6h", 0.1526, 0.3052, 0.25]], "relaxed_in": "r²SCAN", "starting_structure": "a calculated one from the Alexandria database"}, "ground_state": {"method": "r²SCAN", "program": "dft", "energy_above_hull_meV_per_atom": 94, "magnetic_order": "none"}, "notes_on_the_results": {"notes": ["The parameters are for atoms at rest. Velocities are for the γ ray of 73 keV. The splitting has the sign of eQVzz, for the ground level's tabulated quadrupole moment Q of +751 mb (Stone, IAEA, INDC(NDS)-0833, 2021).", "At Ir, a coarser mesh of k-points changes the quadrupole splitting by 0.04 mm/s.", "By Löwdin's projections in the DFT code, Ir's d orbitals hold 8.51 electrons, and dxy + dx²−y² − (dxz + dyz)/2 − dz² is −0.17, with z along the axis of Vzz. These counts move charge from anions to cations, so they compare only between sites with like neighbours, and to about 0.03 electron. A positive imbalance makes Vzz more positive, but uneven p orbitals, which aren't counted, often outweigh it.", "The isomer shift is against Ir metal, from the density at the nucleus by a straight line that is fitted to the measured shifts of 7 sites. So few sites make the known error itself unsure, and five of them are complex ions, which we calculated in salts of our own choice."]}, "run_times": {"this_property": ["r²SCAN single point with electric field gradients (14 atoms, 896 k-points): 1.7 min on 4 vCPUs (Intel Xeon).", "r²SCAN single point with electric field gradients on a coarser k-mesh as a check (14 atoms, 396 k-points): 36 s on 4 vCPUs (Intel Xeon).", "r²SCAN single point (14 atoms, 396 k-points): 33 s on 4 vCPUs (AMD EPYC).", "Together these used 11 vCPU-minutes."]}}